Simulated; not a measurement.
{"formula": "Cs3RuCl6", "space_group": "C2/m", "property": "orbital make-up of the electronic states", "method": {"name": "r²SCAN+rVV10, with Löwdin's projections of the states", "program": "our DFT code", "known_error": "In our tests on 61 crystals, our DFT code and VASP agreed within 0.05 eV on a centre and 1 point on a share nine times in ten, but another choice of orbitals often changes a share by 10 to 60% of itself, and typically moves a centre by 0.1 eV, or by 0.3 for an early metal's d and 0.7 for a metal's p."}, "notes": ["Our DFT code projects the states on free atoms' orbitals, made orthogonal by Löwdin's method, and our own script averages over energy, so counts and shares are approximate.", "A shell's centre is the mean energy of the middle 80% of its filled states, over all its element's atoms, and its marks are the means around their 10% and 90% points. Its count includes its share of the bonds, so a formally empty shell has one too.", "Energies are from the valence-band top, and states are counted down to −12 eV, or −17 for Cs 5p and Cl 3p. A shell may have gaps between its marks, so its centre is a mean and needn't be a level. Weight in a distant band can pull a mark far out, and the centre too.", "The shares of the highest filled and the lowest empty state are means over any states that are degenerate with them. Those within 0.3 eV can differ, since a flatter band nearby can outweigh that state.", "The rest of the states lies in shells that aren't named, such as most elements' outer s, or in no orbital, as between the atoms. Most metals' empty p shells aren't projected on, so their neighbours' counts and shares take in part of that weight.", "The empty d shell of Cs isn't projected on, so the other atoms' shares take in part of that weight.", "These states are calculated without spin–orbit coupling, which would split Cs 5p.", "The remaining notes are on the crystal's structure and ground state.", "Without a U, the gap in r²SCAN+rVV10 of a compound with moments on an open d shell can be several times too narrow.", "r²SCAN+rVV10 can choose the wrong magnetic order, or give one to a crystal that really has none."], "caution": "The crystal's structure or ground state is in some doubt; see the notes after the results.", "values": {"filled_shells": {"Cs 5p": {"electrons_per_atom": 6.0, "centre_eV": -7.97, "lower_mark_eV": -8.2, "upper_mark_eV": -7.6}, "Ru 4d": {"electrons_per_atom": 6.5, "centre_eV": -2.29, "lower_mark_eV": -4.7, "upper_mark_eV": -0.1}, "Cl 3p": {"electrons_per_atom": 5.6, "centre_eV": -3.05, "lower_mark_eV": -4.7, "upper_mark_eV": -1.9}}, "shares_within_0.3_eV_of_the_valence_band_top_percent": {"Ru 4d": 72, "Cl 3p": 24, "the rest": 3}, "shares_within_0.3_eV_of_the_conduction_band_bottom_percent": {"Ru 4d": 79, "Cl 3p": 18, "the rest": 3}, "shares_of_the_highest_filled_state_percent": {"Ru 4d": 71, "Cl 3p": 27, "the rest": 2}, "shares_of_the_lowest_empty_state_percent": {"Ru 4d": 79, "Cl 3p": 17, "the rest": 4}, "other_spins_edge_below_the_valence_band_top_eV": 0.36, "other_spins_edge_above_the_conduction_band_bottom_eV": 1.24, "top_and_bottom_have_opposite_spins": false}, "structure": {"cell": {"a": 12.928, "b": 7.441, "c": 8.098, "beta": 121.69}, "sites": [["Cs", "2a", 0, 0, 0], ["Cs", "4i", 0.2332, 0, 0.7361], ["Ru", "2d", 0, 0.5, 0.5], ["Cl", "4i", 0.2964, 0, 0.2308], ["Cl", "8j", 0.0496, 0.2746, 0.346]], "relaxed_in": "r²SCAN+rVV10", "starting_structure": "a calculated one from the Alexandria database"}, "ground_state": {"method": "r²SCAN+rVV10", "program": "our DFT code", "energy_above_hull_meV_per_atom": 52, "magnetic_order": "ferromagnetic", "kind_of_order_is_decided_in_this_method": false}, "notes_on_the_results": {"notes": ["The highest energy at which Cs 5p holds most of the states is −7.80 eV, and the next band begins 2.65 eV above that.", "The remaining notes are on the crystal's structure and ground state.", "The magnetic order is undecided, since the lowest states are too close to rank with confidence. The spins lie 7.4 Å or more apart and hardly couple, so they would be paramagnetic at all but the lowest temperatures.", "The ground state leaves out spin–orbit coupling, which is strong on Ru, and can change or remove the moments, and with them the order and any gap."]}, "run_times": {"this_property": ["Our DFT code, r²SCAN+rVV10 single point with density of states (10 atoms, 180 k-points, 800-point k-mesh for the density of states, spin-polarised): 2.6 min on 16 vCPUs (Intel Xeon)."]}}